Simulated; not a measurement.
{"formula": "Sc2Pd2Si", "space_group": "C2/c", "property": "Bader charges", "method": {"name": "r²SCAN, with Bader's analysis of the density", "program": "our DFT code", "known_error": "In our tests on over 100 crystals, our DFT code's and VASP's mean charges of an element differed by 0.01 e in the median, and by about 0.3 e at most, in perchlorates, where our DFT code's match a calculation with all the electrons."}, "notes": ["A Bader charge is not an oxidation state: in a salt it's usually smaller, and in an alloy it also counts how the atoms share the space.", "Our own script averages the atoms' charges, and gives any maximum of the density on a bond between two like atoms of a non-metal or metalloid to those atoms.", "Electrons between the atoms, as in an electride, count as an atom's unless the density has a maximum there."], "structure": {"cell": {"a": 9.169, "b": 5.767, "c": 6.924, "beta": 109.16}, "sites": [["Sc", "8f", 0.1609, 0.1066, 0.1557], ["Pd", "8f", 0.1149, 0.3749, 0.4667], ["Si", "4e", 0, 0.7181, 0.25]], "relaxed_in": "r²SCAN", "starting_structure": "a calculated one from the Alexandria database"}, "values": {"mean_charges_e": {"Sc": 1.6, "Pd": -1.19, "Si": -0.82}, "mean_basin_volumes_Å3": {"Sc": 11.2, "Pd": 21.6, "Si": 20.8}}, "ground_state": {"method": "r²SCAN", "program": "our DFT code", "energy_above_hull_meV_per_atom": 51, "magnetic_order": "none"}, "run_times": {"this_property": ["Our DFT code, r²SCAN single point with Bader charges (10 atoms, 567 k-points): 13 s on 16 vCPUs (AMD EPYC)."]}}